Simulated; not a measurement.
{"formula": "Ca4Pd2Ag5", "space_group": "P2/m", "property": "electric field gradients and quadrupole couplings", "method": {"name": "r²SCAN", "program": "our DFT code", "known_error": "In our tests on 74 crystals, 83 quadrupole couplings of various elements lay typically 10% from the measured ones, and within 25% four times in five, though small ones can be far off."}, "notes": ["The gradients are for atoms at rest. Vzz is the tensor's principal value of largest size. A coupling is the size of eQVzz/h, for the isotope's tabulated quadrupole moment Q (Stone, IAEA, INDC(NDS)-0833, 2021). A site's number counts its element's sites in the structure's order.", "The gradient at Pd is what is left of large parts that cancel. In our repeats of gradients over 0.3 × 10²¹ V/m² that passed our other checks, our DFT code's and VASP's sizes differed by over a quarter at 3 of 36 sites of Pd and 12 of 55 of Pt."], "caution": "Some of these results are doubtful; see the notes after them.", "structure": {"cell": {"a": 7.217, "b": 4.093, "c": 8.533, "beta": 94.76}, "sites": [["Ca", "2m", 0.269, 0, 0.5842], ["Ca", "2m", 0.2846, 0, 0.1358], ["Pd", "2n", 0.4121, 0.5, 0.3575], ["Ag", "1b", 0, 0.5, 0], ["Ag", "2n", 0.0299, 0.5, 0.3315], ["Ag", "2n", 0.3452, 0.5, 0.8694]], "relaxed_in": "r²SCAN", "starting_structure": "a calculated one from the Alexandria database"}, "values": {"sites": {"Ca1": {"Vzz_1e21_V_per_m2": -2.03, "asymmetry": 0.52, "Vzz_axis": "along b", "isotope": "43Ca", "quadrupole_coupling_size_MHz": 2.0, "highest_NQR_line_MHz": 0.417}, "Ca2": {"Vzz_1e21_V_per_m2": -2.48, "asymmetry": 0.62, "Vzz_axis": "along b", "isotope": "43Ca", "quadrupole_coupling_size_MHz": 2.44, "highest_NQR_line_MHz": 0.502}, "Pd": {"Vzz_1e21_V_per_m2": 11.0, "asymmetry": 0.22, "isotope": "105Pd", "quadrupole_coupling_size_MHz": 176, "highest_NQR_line_MHz": 52.2}, "Ag1": {"Vzz_1e21_V_per_m2": -13.9, "asymmetry": 0.72}, "Ag2": {"Vzz_1e21_V_per_m2": 10.8, "asymmetry": 0.66}, "Ag3": {"Vzz_1e21_V_per_m2": 11.1, "asymmetry": 0.93}}}, "ground_state": {"method": "r²SCAN", "program": "our DFT code", "energy_above_hull_meV_per_atom": 51, "magnetic_order": "none"}, "notes_on_the_results": {"notes": ["At Pd, Ag1, Ag2 and Ag3, a coarser mesh of k-points may change the gradient by up to a quarter, or by 0.04 × 10²¹ V/m² where it is small.", "Where the asymmetry is near 1, Vzz's sign and axis say little."]}, "run_times": {"this_property": ["Our DFT code, r²SCAN single point with electric field gradients, 2 runs (11 atoms): 17 s (336 k-points) and 27 s (720 k-points) on 16 vCPUs (AMD EPYC)."]}}